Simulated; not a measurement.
{"formula": "Hf2TiC3", "space_group": "Pnma", "property": "band gap", "method": {"name": "HSE06, without phonons or spin–orbit coupling", "program": "dft", "known_error": "In our tests HSE06 closed several narrow gaps, of up to 0.3 eV, and an optical one of 0.75 eV. A zero can also be false where the real crystal has a lower symmetry."}, "values": {"band_gap_eV": 0.0}, "structure": {"cell": {"a": 6.429, "b": 4.558, "c": 9.643}, "sites": [["Hf", "4c", 0.1248, 0.25, 0.2499], ["Hf", "4c", 0.1273, 0.25, 0.5836], ["Ti", "4c", 0.1223, 0.25, 0.9182], ["C", "4c", 0.37, 0.25, 0.0808], ["C", "4c", 0.3761, 0.25, 0.7499], ["C", "4c", 0.3809, 0.25, 0.4198]], "relaxed_in": "r²SCAN", "starting_structure": "a calculated one from the Alexandria database"}, "ground_state": {"method": "r²SCAN", "program": "dft", "energy_above_hull_meV_per_atom": 51, "band_gap_eV": 0.0, "band_gap_with_spin_orbit_eV": 0.0, "magnetic_order": "none"}, "run_times": {"this_property": ["HSE06 single point with band energies (24 atoms, 64 k-points, bands at 5 k-points): 3.3 min on 16 vCPUs (Intel Xeon)."]}}